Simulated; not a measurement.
{"formula": "Y3TiAl8", "space_group": "R3m", "property": "orbital make-up of the electronic states", "method": {"name": "r²SCAN, with Löwdin's projections of the states", "program": "our DFT code", "known_error": "In our tests on 61 crystals, our DFT code and VASP agreed within 0.05 eV on a centre and 1 point on a share nine times in ten, but another choice of orbitals often changes a share by 10 to 60% of itself, and typically moves a centre by 0.1 eV, or by 0.3 for an early metal's d and 0.7 for a metal's p."}, "notes": ["Our DFT code projects the states on free atoms' orbitals, made orthogonal by Löwdin's method, and our own script averages over energy, so counts and shares are approximate.", "A shell's centre is the mean energy of the middle 80% of its filled states, over all its element's atoms, and its marks are the means around their 10% and 90% points. Its count includes its share of the bonds, so a formally empty shell has one too.", "Energies are from the Fermi level, and states are counted down to −17 eV. A shell may have gaps between its marks, so its centre is a mean and needn't be a level. Weight in a distant band can pull a mark far out, and the centre too.", "Densities of states are of both spins, and are converged to about 5%, except beside narrow peaks and in dips. Those at the Fermi level are averaged over about 0.1 eV, so beside a steep edge they take in its tail.", "The rest of the states lies in shells that aren't named, such as most elements' outer s, or in no orbital, as between the atoms. Most metals' empty p shells aren't projected on, so their neighbours' counts and shares take in part of that weight.", "The d shell of Y is wide enough to take in part of the neighbours' states, so its weight in the filled states and at the Fermi level can be too high.", "The remaining notes are on the crystal's structure and ground state.", "r²SCAN can give a metal moments that are too large, or that the real one lacks, and can choose the wrong order."], "structure": {"cell": {"a": 5.452, "c": 26.808}, "sites": [["Y", "3a", 0, 0, 0], ["Y", "3a", 0, 0, 0.1264], ["Y", "3a", 0, 0, 0.5041], ["Ti", "3a", 0, 0, 0.6263], ["Al", "3a", 0, 0, 0.3138], ["Al", "3a", 0, 0, 0.8143], ["Al", "9b", 0.1665, 0.8335, 0.8993], ["Al", "9b", 0.1675, 0.8325, 0.3955]], "relaxed_in": "r²SCAN", "starting_structure": "a calculated one from the Alexandria database"}, "values": {"filled_shells": {"Y 4d": {"electrons_per_atom": 2.3, "centre_eV": -1.94, "lower_mark_eV": -5.4, "upper_mark_eV": -0.3}, "Ti 3d": {"electrons_per_atom": 2.8, "centre_eV": -1.1, "lower_mark_eV": -3.2, "upper_mark_eV": -0.2}, "Al 3p": {"electrons_per_atom": 2.3, "centre_eV": -3.28, "lower_mark_eV": -7.4, "upper_mark_eV": -0.8}}, "states_at_the_fermi_level_per_eV_per_atom": 0.41, "mean_states_per_eV_per_atom_in_ranges_from_the_fermi_level": {"−1.5 to 0 eV": 0.55, "−0.3 to 0 eV": 0.55, "0 to 0.3 eV": 0.38, "0 to 1.5 eV": 0.55}, "shares_at_the_fermi_level_percent": {"Y 4d": 41, "Al 3p": 26, "Ti 3d": 21, "the rest": 12}, "states_at_the_fermi_level_per_eV_per_atom_of_its_element": {"Y 4d": 0.67, "Ti 3d": 1.03, "Al 3p": 0.16}}, "ground_state": {"method": "r²SCAN", "program": "our DFT code", "energy_above_hull_meV_per_atom": 54, "magnetic_order": "antiferromagnetic"}, "notes_on_the_results": {"notes": ["Within 1.5 eV of the Fermi level the density of states, per eV and atom and averaged over about 0.1 eV, is highest (0.88) at +1.45 eV. Within 1.5 eV of the Fermi level it is lowest (0.26) at +0.45 eV."]}, "run_times": {"this_property": ["Our DFT code, r²SCAN single point with density of states (24 atoms, 8×8×8 k-mesh, 14×14×14 k-mesh for the density of states, spin-polarised): 10 min on 16 vCPUs (AMD EPYC)."]}}